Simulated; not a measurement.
{"formula": "CeAl4", "space_group": "I4/mmm", "property": "Bader charges", "method": {"name": "r²SCAN, with Bader's analysis of the density", "program": "our DFT code", "known_error": "In our tests on over 100 crystals, our DFT code's and VASP's mean charges of an element differed by 0.01 e in the median, and by about 0.3 e at most, in perchlorates, where our DFT code's match a calculation with all the electrons."}, "notes": ["Sites are numbered by element in the order of the structure's list, and are given only where an element's atoms differ by 0.05 e or more.", "A Bader charge is not an oxidation state: in a salt it's usually smaller, and in an alloy it also counts how the atoms share the space.", "Our own script averages the atoms' charges, and gives any maximum of the density on a bond between two like atoms of a non-metal or metalloid to those atoms.", "Electrons between the atoms, as in an electride, count as an atom's unless the density has a maximum there.", "The remaining notes are on the crystal's structure and ground state.", "r²SCAN leaves the 4f electron of trivalent Ce at the Fermi level, which can make an insulator a metal. A partly filled 4f shell has several states in r²SCAN, and a calculation can end in one that is up to 0.1 eV per atom above the lowest.", "r²SCAN can give a metal moments that are too large, or that the real one lacks, and can choose the wrong order."], "caution": "The crystal's structure or ground state is in some doubt; see the notes after the results.", "structure": {"cell": {"a": 4.292, "c": 11.174}, "sites": [["Ce", "2a", 0, 0, 0], ["Al", "4d", 0, 0.5, 0.25], ["Al", "4e", 0, 0, 0.3868]], "relaxed_in": "r²SCAN", "starting_structure": "a calculated one from the Materials Project"}, "values": {"mean_charges_e": {"Ce": 1.29, "Al": -0.32}, "charges_of_unlike_sites_e": {"Al1": 0.02, "Al2": -0.67}, "mean_basin_volumes_Å3": {"Ce": 23.1, "Al": 20.0}}, "ground_state": {"method": "r²SCAN", "program": "our DFT code", "energy_above_hull_meV_per_atom": 29, "magnetic_order": "ferromagnetic", "kind_of_order_is_decided_in_this_method": false}, "notes_on_the_results": {"notes": ["The remaining notes are on the crystal's structure and ground state.", "Another structure of this formula, one built by analogy with a form of SmAl₄, in space group Imma, lies 8 meV per atom below the crystal.", "The magnetic order is undecided, since the lowest states are too close to rank with confidence."]}, "run_times": {"this_property": ["Our DFT code, r²SCAN single point with Bader charges (5 atoms, 864 k-points, spin-polarised): 86 s on 4 vCPUs (AMD EPYC)."]}}